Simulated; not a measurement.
{"formula": "Zr5IrZn4", "space_group": "P4/mmm", "property": "Mössbauer parameters", "of": {"nucleus": "193Ir"}, "method": {"name": "r²SCAN", "program": "dft", "known_error": "These runs use's own PAW data, which differ from the ground state's."}, "notes": ["Spin–orbit coupling is left out, which can move the gradients at and beside Ir. In our tests it moved some heavy elements' by next to nothing, and Bi's in Bi₂Se₃ by over half."], "structure": {"cell": {"a": 3.338, "c": 16.373}, "sites": [["Zr", "1a", 0, 0, 0], ["Zr", "2g", 0, 0, 0.2018], ["Zr", "2g", 0, 0, 0.4035], ["Ir", "1d", 0.5, 0.5, 0.5], ["Zn", "2h", 0.5, 0.5, 0.1004], ["Zn", "2h", 0.5, 0.5, 0.3016]], "relaxed_in": "r²SCAN", "starting_structure": "a calculated one from the Alexandria database"}, "values": {"sites": {"Ir": {"isomer_shift_mm_per_s": 1.77, "quadrupole_splitting_mm_per_s": -2.81, "Vzz_1e21_V_per_m2": -18.2, "asymmetry": 0, "Vzz_axis": "along c"}}}, "ground_state": {"method": "r²SCAN", "program": "dft", "energy_above_hull_meV_per_atom": 37, "magnetic_order": "none"}, "notes_on_the_results": {"notes": ["The parameters are for atoms at rest. Velocities are for the γ ray of 73 keV. The splitting has the sign of eQVzz, for the ground level's tabulated quadrupole moment Q of +751 mb (Stone, IAEA, INDC(NDS)-0833, 2021).", "By Löwdin's projections in the DFT code, Ir's d orbitals hold 8.03 electrons, and dxy + dx²−y² − (dxz + dyz)/2 − dz² is +0.03, with z along the axis of Vzz. These counts move charge from anions to cations, so they compare only between sites with like neighbours, and to about 0.03 electron. A positive imbalance makes Vzz more positive, but uneven p orbitals, which aren't counted, often outweigh it.", "The isomer shift is against Ir metal, from the density at the nucleus by a straight line that is fitted to the measured shifts of 7 sites. So few sites make the known error itself unsure, and five of them are complex ions, which we calculated in salts of our own choice."]}, "run_times": {"this_property": ["r²SCAN single point with electric field gradients (10 atoms, 2,166 k-points): 57 s on 4 vCPUs (Intel Xeon).", "r²SCAN single point with electric field gradients on a coarser k-mesh as a check (10 atoms, 1,024 k-points): 57 s on 4 vCPUs (Intel Xeon).", "r²SCAN single point (10 atoms, 484 k-points): 34 s on 4 vCPUs (AMD EPYC).", "Together these used 9.9 vCPU-minutes."]}}